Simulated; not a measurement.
{"formula": "RbTlGeSe3", "space_group": "C2/m", "property": "relaxed structure and formation energy", "method": {"name": "r²SCAN+rVV10", "program": "our DFT code"}, "notes": ["A learned potential took the relaxation's first steps, and DFT finished it. No distortion of lower symmetry was looked for, except any that an order of spins or orbitals brings, so the crystal may be unstable against one.", "The values with spin–orbit coupling rest on a further run, with no atom moved. All the others leave it out. In our tests on six compounds, our DFT code and VASP differed by 0.01 eV per atom on average in the coupling's effect on the formation energy.", "The hull is built from a list of measured and predicted phases of these elements, in the same method. Most of those were relaxed by a learned potential and then loosely by DFT, which in a few left the potential's cell as it was.", "Without spin–orbit coupling, which lowers free atoms of Tl, Pb, Bi and Po, the cohesive energy is too high.", "A label such as Se1 counts that element's sites, in the structure's order.", "The formation energy is relative to bcc Rb, hcp Tl, diamond Ge and trigonal Se.", "The gap in r²SCAN+rVV10 is typically 20 to 30% too narrow, by our tests."], "structure": {"cell": {"a": 13.228, "b": 6.961, "c": 9.763, "beta": 123.6}, "sites": [["Rb", "4i", 0.2033, 0, 0.8323], ["Tl", "4i", 0.3958, 0, 0.6085], ["Ge", "4i", 0.1177, 0, 0.1909], ["Se", "4g", 0, 0.256, 0], ["Se", "4i", 0.1083, 0, 0.4197], ["Se", "4i", 0.3133, 0, 0.2486]], "relaxed_in": "r²SCAN+rVV10", "before_relaxation": {"source": "a calculated one, made by putting other elements into a structure from the Materials Project or the Crystallography Open Database and relaxing it with the learned potential PET-OMat", "space_group": "C2/m", "cell": {"a": 13.993, "b": 7.155, "c": 10.093, "beta": 124.56}, "sites": [["Rb", "4i", 0.187, 0, 0.8181], ["Tl", "4i", 0.3943, 0, 0.5953], ["Ge", "4i", 0.1189, 0, 0.1836], ["Se", "4g", 0, 0.2535, 0], ["Se", "4i", 0.1194, 0, 0.416], ["Se", "4i", 0.3052, 0, 0.2349]]}}, "values": {"formation_energy_eV_per_atom": -0.74, "energy_above_hull_meV_per_atom": 0, "cohesive_energy_eV_per_atom": 3.3, "band_gap_eV": 1.54, "gap_is_direct": false, "least_direct_gap_eV": 1.82, "density_g_per_cm3": 5.32, "volume_Å3_per_atom": 31.2, "magnetic_order": "none", "formation_energy_with_spin_orbit_eV_per_atom": -0.717, "band_gap_with_spin_orbit_eV": 1.5, "least_direct_gap_with_spin_orbit_eV": 1.77, "dimensions_of_bonding": 3, "is_polar": false, "nearest_neighbours_Å": {"Ge–Se": 2.31, "Tl–Se": 3.05, "Rb–Se": 3.44}, "neighbours": {"Rb": "9 Se (7 at 3.44 to 3.72 and 2 at 4.24 Å), 4 Ge (1 at 4.13, 1 at 4.23 and 2 at 4.29 Å) and 1 Tl at 4.17 Å", "Tl": "5 Se at 3.05 to 3.49 Å [2 more Se at 3.68 Å]", "Ge": "4 Se (1 at 2.31, 1 at 2.32 and 2 at 2.42 Å) [GeSe₄ tetrahedron, angles 95 to 115°]", "Se1": "2 Ge at 2.42 Å (85° apart) and 4 Rb (2 at 3.72 and 2 at 4.24 Å)", "Se2": "1 Ge at 2.31 Å, 3 Tl (1 at 3.18 and 2 at 3.49 Å) and 2 Rb at 3.44 and 3.49 Å", "Se3": "1 Ge at 2.32 Å, 2 Tl at 3.05 and 3.29 Å and 3 Rb (1 at 3.48 and 2 at 3.55 Å)"}, "shortest_distances_of_other_pairs_Å": {"Ge–Ge": 3.28, "Tl–Ge": 3.68}, "lowest_mixture_of_other_formulas": [{"formula": "Rb2Ge2Se5", "space_group": "C2/c", "share_of_atoms": 0.375, "formation_energy_eV_per_atom": -0.811, "structure_is_from": "the Materials Project"}, {"formula": "Tl4GeSe4", "space_group": "C2/c", "share_of_atoms": 0.375, "formation_energy_eV_per_atom": -0.457, "structure_is_from": "the Materials Project"}, {"formula": "Rb2GeSe3", "space_group": "C2/m", "share_of_atoms": 0.25, "formation_energy_eV_per_atom": -1.026, "structure_is_from": "the Materials Project"}], "energy_above_that_mixture_meV_per_atom": -8}, "notes_on_the_results": {"notes": ["Through its 5 Se, Tl shares edges with 3 Tl and 1 Ge, and corners with 2 Tl (Tl–Se–Tl 172°) and 3 Ge. Through its 4 Se, Ge shares edges with 1 Tl and 1 Ge, and corners with 3 Tl. That count leaves out Rb.", "Another structure of this formula, one from OQMD in space group P-1, is level with the crystal, and has nearly the same volume.", "No moments survive from a start with parallel spins.", "The band gap is indirect, from a point near k = (0.48, 0.47, −0.09) to a point near k = (0.05, 0, −0.28). The least direct gap lies at a point near k = (0.17, 0, 0.33). Here k is in the reciprocal axes of the conventional cell."], "on_the_method": {"known_error": "On compounds with a large volume per atom in our tests, it missed measured formation enthalpies by 0.06 eV per atom and volumes by 1.7% on average. Its competing phases and elements may have used any of our builds. Put on one zero, their energies agreed within 0.13 meV per atom in nine of ten, but about one magnetic run in fifty ended in another state."}}, "run_times": {"relaxation_and_ground_state": ["The learned potential PET-MAD, first guess at the structure, which DFT may not use (12 atoms): 12 s on 4 vCPUs (AMD EPYC).", "Our DFT code, r²SCAN+rVV10 single point, 2 runs (12 atoms): 14 s (18 k-points) and 32 s (30 k-points, spin-polarised) on 4 vCPUs (Intel Xeon).", "Our DFT code, r²SCAN+rVV10 single point (12 atoms, 108 k-points): 9 s on 16 vCPUs (Intel Xeon).", "Our DFT code, r²SCAN+rVV10 relaxation (12 atoms, 30 k-points, 7 steps): 10 s on 16 vCPUs (Intel Xeon).", "Our DFT code, r²SCAN+rVV10 single point with band energies, 3 runs (12 atoms, 30 k-points): from 8 s (bands at 37 k-points) to 11 s (bands at 70 k-points) on 16 vCPUs (Intel Xeon), summing to 29 s.", "Our DFT code, r²SCAN+rVV10+SOC single point with band energies (12 atoms, 18 k-points, bands at 14 k-points): 13 s on 16 vCPUs (Intel Xeon).", "Together these used 20 vCPU-minutes."]}}